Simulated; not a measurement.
{"formula": "Na2MgHfO4", "space_group": "P2/m", "property": "electric field gradients and quadrupole couplings", "method": {"name": "r²SCAN", "program": "dft", "known_error": "In our tests on 74 crystals, 83 quadrupole couplings of various elements lay typically 10% from the measured ones, and within 25% four times in five, though small ones can be far off."}, "notes": ["The gradients are for atoms at rest. Vzz is the tensor's principal value of largest size. A coupling is the size of eQVzz/h, for the isotope's tabulated quadrupole moment Q (Stone, IAEA, INDC(NDS)-0833, 2021). A site's number counts its element's sites in the structure's order.", "Spin–orbit coupling is left out, which can move the gradients at and beside Hf. In our tests it moved some heavy elements' by next to nothing, and Bi's in Bi₂Se₃ by over half.", "The remaining notes are on the crystal's structure and ground state.", "The gap in r²SCAN is typically 20 to 30% too narrow, by our tests."], "caution": "Some of these results are doubtful; see the notes after them.", "structure": {"cell": {"a": 5.396, "b": 3.154, "c": 5.695, "beta": 108.44}, "sites": [["Na", "1a", 0, 0, 0], ["Na", "1e", 0.5, 0.5, 0], ["Mg", "1f", 0, 0.5, 0.5], ["Hf", "1g", 0.5, 0, 0.5], ["O", "2m", 0.2418, 0, 0.7017], ["O", "2n", 0.2728, 0.5, 0.2922]], "relaxed_in": "r²SCAN", "starting_structure": "a calculated one, made by putting other elements into a structure from the Materials Project or the Crystallography Open Database and relaxing it with the learned potential PET-OMat"}, "values": {"sites": {"Na1": {"Vzz_1e21_V_per_m2": -0.85, "asymmetry": 0.14, "Vzz_axis": "at 58° to its shortest bond (to O)", "isotope": "23Na", "quadrupole_coupling_size_MHz": 2.15, "highest_NQR_line_MHz": 1.08}, "Na2": {"Vzz_1e21_V_per_m2": -0.95, "asymmetry": 0.16, "Vzz_axis": "at 49° to its shortest bond (to O)", "isotope": "23Na", "quadrupole_coupling_size_MHz": 2.39, "highest_NQR_line_MHz": 1.2}, "Mg": {"Vzz_1e21_V_per_m2": 0.97, "asymmetry": 0.55, "isotope": "25Mg", "quadrupole_coupling_size_MHz": 4.65, "highest_NQR_line_MHz": 1.32}, "Hf": {"Vzz_1e21_V_per_m2": -21.9, "asymmetry": 0.97, "isotope": "177Hf", "quadrupole_coupling_size_MHz": 1781, "highest_NQR_line_MHz": 343}, "O1": {"Vzz_1e21_V_per_m2": -1.13, "asymmetry": 0.05, "isotope": "17O", "quadrupole_coupling_size_MHz": 0.697, "highest_NQR_line_MHz": 0.209}, "O2": {"Vzz_1e21_V_per_m2": -0.89, "asymmetry": 0.35, "isotope": "17O", "quadrupole_coupling_size_MHz": 0.554, "highest_NQR_line_MHz": 0.162}}}, "ground_state": {"method": "r²SCAN", "program": "dft", "energy_above_hull_meV_per_atom": 39, "magnetic_order": "none"}, "notes_on_the_results": {"notes": ["Where the asymmetry is near 1, Vzz's sign and axis say little."]}, "run_times": {"this_property": ["r²SCAN single point with electric field gradients (8 atoms, 384 k-points): 21 s on 4 vCPUs (Intel Xeon)."]}}